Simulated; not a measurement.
{"material": "Cu₂As on Ga₂AsSb(001)", "family": "metallic compounds on III–V and II–VI semiconductors", "design": {"semiconductor": "Ga2AsSb", "face": "(001)", "contact": "Cu2As"}, "name": "Cu₂As on Ga₂AsSb(001)", "semiconductor": "Ga2AsSb", "semiconductor_face": "(001)", "contact": "Cu2As", "contact_structure": "relaxed from COD 1527863", "contact_space_group": "P4/nmm", "spin": "none, so any magnetic order is left out", "terminating_element": null, "segregated_element": null, "method": "Periodic cells of alternating semiconductor and contact, each with two interfaces and its own orientation of the contact, which takes the strain. The learned potential PET-MAD chose each cell's endings and arrangement. Our DFT code then relaxed all but the semiconductor's middle in r²SCAN (PAW, 480 eV). A barrier joins r²SCAN's Fermi level to the bulk's HSE06 band edges through the electrostatic potential in that middle, with spin–orbit coupling in the valence edge. It and the interface energy are means of the cell's two interfaces. The interface energy is against the bulk semiconductor and the strained contact, whose strain energy is the learned potential's, at the chemical potentials given, which are in the middle of any range that is left free, and against the pure element for any added atoms. That with no reservoir has each cell at the potentials that favour it least, of those that the two crystals allow with the difference between the two mixed elements held as given. A relaxation has settled once its forces are under 0.12 eV/Å and the next step promises under 0.03 eV, or once they are under 0.35 eV/Å and two steps have gained under 0.03 eV.", "check_against_measurements": {"summary": "This method failed its comparison with measurements on such contacts. Against 47 published barriers of cleanly laid contacts on III–V crystals, nearly all pure metals and two on an antimony-covered face, it was 0.30 eV off (root mean square), and 0.19 eV too low on average. The difference between two contacts on one crystal was 0.22 eV off, which is worse than the 0.17 eV of predicting none, though the difference between two semiconductors under one metal did beat that. These compounds, the ordered alloys and interface energies are unchecked. So these values are this method's, and aren't known to be a real contact's.", "properties": {}}, "notes": ["arsenic's chemical potential is against its layers as r²SCAN relaxed them, which lie much further apart than in grey arsenic", "every interface is clean and at 0 K; the search lets the outer 3 to 4 Å of each crystal mix, which for a reactive metal can take up most or all of the contact, as that may be only 11 Å thick", "the search is short and can miss the lowest arrangement, and the barriers have no image lowering or band bending", "the k-mesh is shifted to leave out the zone's centre, so states at a band's very edge aren't sampled; a negative barrier means that the Fermi level lies in the band, and its size is rough", "VASP supplied the band edges' small steps from the k-mesh to the true extrema, and the spin–orbit shift", "the two mixed elements' chemical potentials differ as the energies of formation of GaAs and GaSb do, or as nearly as the contact allows", "Ga₂AsSb is an ordered crystal, which stands for the alloy with equal parts", "a parent compound's calculated gap is 0.2 to 0.4 eV too narrow, so this crystal's is probably narrower than the real alloy's"], "caution": "Some of these results are doubtful; see the notes after them.", "electron_barrier_eV": 0.17, "hole_barrier_eV": 0.25, "hse06_band_gap_eV": 0.41, "interface_energy_J_per_m2": 0.58, "interface_energy_with_no_reservoir_J_per_m2": 0.58, "values_are": "means over the cells", "cells_without_a_result": 0, "barrier_standard_error_eV": 0.1, "barrier_standard_error_is": "from the 0.14 eV by which such a contact's cells usually scatter", "chemical_potentials_against_the_elements_eV": {"Ga": -0.63, "As": 0.01, "Sb": 0.01, "Cu": 0.01}, "cells": [{"contact_face": "(001)", "contact_strains_percent": [-1.2, -1.2], "area_angstrom2": 69.7, "formula": "As46Cu57Ga32Sb20", "electron_barrier_eV": 0.1, "hole_barrier_eV": 0.31, "interface_energy_J_per_m2": 0.57, "k_mesh": [4, 4, 1], "largest_force_eV_per_angstrom": 0.048, "relaxation_settled": true, "thickest_mixed_layer_angstrom": 0.0, "contact_atoms": 87, "contact_atoms_over_3.6_angstrom_from_the_semiconductors": 74, "structure_from_the_learned_potential": {"lattice_angstrom": [[8.351, 0.0, 0.0], [0.0, 8.351, 0.0], [2.244, -1.782, 44.067]], "species": ["Cu", "Cu", "Cu", "Cu", "Cu", "Cu", "Cu", "Cu", "Cu", "Cu", "Cu", "As", "As", "As", "As", "As", "Cu", "Cu", "Cu", "Sb", "Sb", "Sb", "Sb", "Ga", "Ga", "Ga", "Ga", "As", "As", "As", "As", "Ga", "Ga", "Ga", "Ga", "Sb", "Sb", "Sb", "Sb", "Ga", "Ga", "Ga", "Ga", "As", "As", "As", "As", "Ga", "Ga", "Ga", "Ga", "Sb", "Sb", "Sb", "Sb", "Ga", "Ga", "Ga", "Ga", "As", "As", "As", "As", "Ga", "Ga", "Ga", "Ga", "Sb", "Sb", "Sb", "Sb", "Ga", "Ga", "Ga", "Ga", "As", "As", "As", "As", "Ga", "Ga", "Ga", "Ga", "Sb", "Sb", "Sb", "Sb", "Cu", "Cu", "As", "As", "As", "As", "Cu", "As", "Cu", "Cu", "Cu", "Cu", "Cu", "Cu", "Cu", "Cu", "Cu", "Cu", "As", "As", "As", "As", "As", "Cu", "Cu", "Cu", "Cu", "Cu", "Cu", "Cu", "Cu", "Cu", "Cu", "As", "As", "As", "As", "As", "Cu", "Cu", "Cu", "Cu", "Cu", "Cu", "Cu", "Cu", "Cu", "Cu", "As", "As", "As", "As", "As", "Cu", "Cu", "Cu", "Cu", "Cu", "Cu", "Cu", "Cu", "Cu", "Cu", "As", "As", "As", "As", "As"], "cartesian_positions_angstrom": [[6.992, 4.238, -14.773], [5.348, 7.701, -14.7], [7.843, 6.815, -14.688], [2.79, 0.165, -14.594], [4.451, 5.106, -14.613], [0.3, 0.934, -14.568], [1.174, 3.41, -14.502], [6.165, 1.774, -14.563], [3.622, 2.635, -14.467], [1.989, 5.933, -14.442], [6.168, 5.945, -13.007], [5.406, 3.504, -12.952], [3.782, 6.822, -12.891], [0.183, 5.18, -12.913], [6.942, 0.049, -12.874], [1.923, 1.696, -12.776], [7.851, 2.681, -12.785], [1.114, 7.653, -12.765], [4.42, 0.947, -12.732], [4.774, 1.944, -10.291], [0.72, 6.386, -10.308], [7.682, 2.151, -10.277], [3.595, 6.208, -10.152], [-0.016, 4.23, -8.752], [4.173, 4.031, -8.723], [8.371, 0.091, -8.709], [4.202, 8.327, -8.626], [6.3, 8.282, -7.276], [6.258, 4.246, -7.321], [2.095, 0.075, -7.282], [2.07, 4.126, -7.33], [6.262, 6.254, -5.876], [6.272, 2.097, -5.945], [2.086, 6.266, -5.941], [2.084, 2.113, -5.879], [8.351, 6.264, -4.326], [0.0, 2.088, -4.326], [4.176, 6.264, -4.326], [4.176, 2.088, -4.326], [0.0, 0.0, -2.748], [0.0, 4.176, -2.748], [4.176, 0.0, -2.748], [4.176, 4.176, -2.748], [6.264, 8.351, -1.374], [6.264, 4.176, -1.374], [2.088, 0.0, -1.374], [2.088, 4.176, -1.374], [6.264, 6.264, 0.0], [6.264, 2.088, 0.0], [2.088, 6.264, 0.0], [2.088, 2.088, 0.0], [8.351, 6.264, 1.579], [0.0, 2.088, 1.579], [4.176, 6.264, 1.579], [4.176, 2.088, 1.579], [0.0, 0.0, 3.158], [0.0, 4.176, 3.158], [4.176, 0.0, 3.158], [4.176, 4.176, 3.158], [6.264, 8.351, 4.531], [6.264, 4.176, 4.531], [2.088, 0.0, 4.531], [2.088, 4.176, 4.531], [6.261, 6.248, 5.912], [6.266, 2.106, 5.904], [2.082, 6.247, 5.904], [2.086, 2.105, 5.91], [4.165, 6.201, 7.488], [4.181, 2.14, 7.487], [0.002, 6.204, 7.498], [8.348, 2.138, 7.498], [4.173, -0.005, 8.942], [-0.001, -0.005, 8.965], [4.177, 4.17, 9.187], [0.002, 4.171, 9.198], [2.098, 0.04, 10.296], [6.249, 8.303, 10.297], [6.258, 4.156, 10.63], [2.096, 4.184, 10.63], [6.221, 1.917, 11.798], [2.14, 6.426, 11.798], [6.299, 6.358, 11.883], [2.047, 1.983, 11.889], [8.27, 1.426, 13.39], [0.082, 6.895, 13.385], [4.182, 6.877, 13.433], [4.176, 1.45, 13.434], [7.488, 1.67, 15.863], [0.854, 6.613, 15.862], [0.122, 4.103, 15.915], [3.271, 5.818, 15.929], [4.975, 2.468, 15.993], [1.691, 0.898, 16.021], [2.532, 3.397, 16.032], [6.729, 7.541, 16.006], [4.994, 6.661, 17.523], [7.522, 5.821, 17.593], [2.513, 7.495, 17.614], [6.736, 3.384, 17.595], [5.824, 0.824, 17.636], [0.017, 0.002, 17.663], [4.237, 4.204, 17.654], [3.386, 1.626, 17.673], [0.827, 2.493, 17.734], [1.598, 4.991, 17.8], [7.488, 1.658, 19.368], [4.188, -0.055, 19.307], [0.831, 6.7, 19.38], [5.867, 5.024, 19.279], [2.559, 3.329, 19.37], [6.669, 7.491, 19.383], [3.366, 5.857, 19.426], [-0.068, 4.159, 19.486], [5.06, 2.518, 19.423], [1.696, 0.805, 19.435], [7.554, 1.658, 21.78], [4.217, 0.009, 21.75], [0.887, 6.672, 21.784], [5.874, 4.982, 21.734], [2.555, 3.343, 21.783], [6.711, 7.503, 21.842], [3.375, 5.836, 21.864], [0.041, 4.157, 21.892], [5.042, 2.493, 21.863], [1.71, 0.836, 21.866], [0.025, -0.015, 23.551], [5.044, 6.667, 23.542], [1.714, 5.007, 23.569], [6.698, 3.324, 23.566], [3.382, 1.672, 23.576], [5.878, 0.821, 23.569], [2.546, 7.518, 23.555], [7.534, 5.828, 23.539], [4.216, 4.165, 23.582], [0.872, 2.493, 23.564], [7.552, 1.655, 25.251], [4.214, -0.01, 25.249], [0.863, 6.671, 25.231], [5.884, 4.999, 25.267], [2.533, 3.339, 25.266], [6.716, 7.478, 25.343], [3.38, 5.851, 25.357], [0.03, 4.166, 25.331], [5.05, 2.498, 25.407], [1.697, 0.833, 25.337], [7.495, 1.614, 27.68], [4.234, 0.035, 27.698], [0.926, 6.738, 27.649], [5.858, 5.012, 27.718], [2.638, 3.333, 27.7], [6.697, 7.552, 27.768], [3.433, 5.832, 27.779], [0.024, 4.184, 27.736], [5.029, 2.502, 27.872], [1.766, 0.797, 27.748]]}, "structure_relaxed_in_r2scan": {"lattice_angstrom": [[8.351, 0.0, 0.0], [0.0, 8.351, 0.0], [2.248, -1.779, 44.087]], "species": ["Cu", "Cu", "Cu", "Cu", "Cu", "Cu", "Cu", "Cu", "Cu", "Cu", "Cu", "As", "As", "As", "As", "As", "Cu", "Cu", "Cu", "Sb", "Sb", "Sb", "Sb", "Ga", "Ga", "Ga", "Ga", "As", "As", "As", "As", "Ga", "Ga", "Ga", "Ga", "Sb", "Sb", "Sb", "Sb", "Ga", "Ga", "Ga", "Ga", "As", "As", "As", "As", "Ga", "Ga", "Ga", "Ga", "Sb", "Sb", "Sb", "Sb", "Ga", "Ga", "Ga", "Ga", "As", "As", "As", "As", "Ga", "Ga", "Ga", "Ga", "Sb", "Sb", "Sb", "Sb", "Ga", "Ga", "Ga", "Ga", "As", "As", "As", "As", "Ga", "Ga", "Ga", "Ga", "Sb", "Sb", "Sb", "Sb", "Cu", "Cu", "As", "As", "As", "As", "Cu", "As", "Cu", "Cu", "Cu", "Cu", "Cu", "Cu", "Cu", "Cu", "Cu", "Cu", "As", "As", "As", "As", "As", "Cu", "Cu", "Cu", "Cu", "Cu", "Cu", "Cu", "Cu", "Cu", "Cu", "As", "As", "As", "As", "As", "Cu", "Cu", "Cu", "Cu", "Cu", "Cu", "Cu", "Cu", "Cu", "Cu", "As", "As", "As", "As", "As", "Cu", "Cu", "Cu", "Cu", "Cu", "Cu", "Cu", "Cu", "Cu", "Cu", "As", "As", "As", "As", "As"], "cartesian_positions_angstrom": [[6.988, 4.216, -14.756], [5.346, 7.697, -14.712], [7.849, 6.813, -14.686], [2.792, 0.171, -14.607], [4.422, 5.103, -14.594], [0.28, 0.953, -14.586], [1.171, 3.412, -14.507], [6.148, 1.771, -14.543], [3.639, 2.638, -14.462], [1.96, 5.929, -14.434], [6.162, 5.964, -12.994], [5.403, 3.54, -12.923], [3.749, 6.82, -12.876], [0.142, 5.145, -12.893], [6.935, 0.026, -12.85], [1.928, 1.7, -12.807], [7.847, 2.672, -12.765], [1.092, 7.676, -12.768], [4.433, 0.92, -12.724], [4.768, 1.934, -10.28], [0.73, 6.396, -10.31], [7.665, 2.148, -10.253], [3.614, 6.214, -10.164], [-0.004, 4.24, -8.759], [4.178, 4.026, -8.725], [8.37, 0.086, -8.704], [4.204, 8.324, -8.621], [6.3, 8.279, -7.27], [6.265, 4.24, -7.322], [2.093, 0.07, -7.275], [2.078, 4.129, -7.327], [6.263, 6.246, -5.874], [6.271, 2.094, -5.951], [2.087, 6.264, -5.947], [2.087, 2.11, -5.88], [8.351, 6.264, -4.326], [0.0, 2.088, -4.326], [4.176, 6.264, -4.326], [4.176, 2.088, -4.326], [0.0, 0.0, -2.748], [0.0, 4.176, -2.748], [4.176, 0.0, -2.748], [4.176, 4.176, -2.748], [6.264, 8.351, -1.374], [6.264, 4.176, -1.374], [2.088, 0.0, -1.374], [2.088, 4.176, -1.374], [6.264, 6.264, 0.0], [6.264, 2.088, 0.0], [2.088, 6.264, 0.0], [2.088, 2.088, 0.0], [8.351, 6.264, 1.579], [0.0, 2.088, 1.579], [4.176, 6.264, 1.579], [4.176, 2.088, 1.579], [0.0, 0.0, 3.158], [0.0, 4.176, 3.158], [4.176, 0.0, 3.158], [4.176, 4.176, 3.158], [6.264, 8.351, 4.531], [6.264, 4.176, 4.531], [2.088, 0.0, 4.531], [2.088, 4.176, 4.531], [6.261, 6.248, 5.92], [6.271, 2.105, 5.91], [2.08, 6.246, 5.91], [2.09, 2.103, 5.919], [4.162, 6.205, 7.492], [4.188, 2.142, 7.491], [0.0, 6.213, 7.506], [8.351, 2.14, 7.505], [4.172, -0.002, 8.958], [-0.001, 0.002, 8.989], [4.176, 4.172, 9.183], [0.002, 4.176, 9.195], [2.103, 0.054, 10.315], [6.243, 8.3, 10.313], [6.256, 4.162, 10.608], [2.099, 4.188, 10.612], [6.215, 1.934, 11.796], [2.151, 6.422, 11.798], [6.311, 6.345, 11.893], [2.033, 2.007, 11.901], [8.25, 1.426, 13.376], [0.099, 6.895, 13.372], [4.194, 6.89, 13.434], [4.165, 1.463, 13.435], [7.506, 1.649, 15.853], [0.859, 6.625, 15.848], [0.13, 4.106, 15.911], [3.291, 5.837, 15.918], [4.994, 2.461, 15.975], [1.717, 0.872, 16.018], [2.513, 3.4, 16.014], [6.687, 7.53, 15.998], [4.998, 6.647, 17.534], [7.512, 5.827, 17.582], [2.525, 7.494, 17.629], [6.76, 3.376, 17.591], [5.832, 0.83, 17.629], [0.017, -0.009, 17.652], [4.236, 4.195, 17.647], [3.386, 1.636, 17.657], [0.829, 2.479, 17.728], [1.587, 5.01, 17.784], [7.496, 1.642, 19.395], [4.199, -0.039, 19.316], [0.839, 6.701, 19.404], [5.864, 5.005, 19.288], [2.551, 3.345, 19.372], [6.66, 7.498, 19.372], [3.368, 5.852, 19.427], [-0.061, 4.167, 19.474], [5.06, 2.503, 19.412], [1.696, 0.806, 19.424], [7.556, 1.656, 21.797], [4.215, 0.009, 21.752], [0.873, 6.666, 21.796], [5.869, 4.983, 21.742], [2.55, 3.331, 21.795], [6.723, 7.5, 21.824], [3.371, 5.84, 21.862], [0.035, 4.142, 21.874], [5.037, 2.494, 21.855], [1.71, 0.843, 21.858], [0.03, -0.015, 23.557], [5.048, 6.669, 23.548], [1.711, 5.004, 23.569], [6.697, 3.322, 23.574], [3.386, 1.666, 23.587], [5.87, 0.815, 23.565], [2.556, 7.518, 23.549], [7.542, 5.821, 23.546], [4.216, 4.17, 23.583], [0.866, 2.496, 23.584], [7.54, 1.64, 25.274], [4.213, -0.013, 25.29], [0.874, 6.676, 25.251], [5.896, 5.006, 25.285], [2.533, 3.343, 25.278], [6.717, 7.475, 25.336], [3.375, 5.849, 25.358], [0.02, 4.171, 25.353], [5.044, 2.502, 25.412], [1.698, 0.818, 25.336], [7.498, 1.624, 27.702], [4.234, 0.039, 27.722], [0.926, 6.742, 27.666], [5.851, 5.007, 27.742], [2.622, 3.325, 27.716], [6.704, 7.536, 27.756], [3.417, 5.85, 27.777], [0.035, 4.155, 27.764], [5.025, 2.514, 27.875], [1.74, 0.818, 27.734]]}}, {"contact_face": "(100)", "contact_strains_percent": [4.2, 0.6], "area_angstrom2": 69.7, "formula": "As40Cu47Ga32Sb20", "electron_barrier_eV": 0.23, "hole_barrier_eV": 0.18, "interface_energy_J_per_m2": 0.6, "k_mesh": [4, 2, 1], "largest_force_eV_per_angstrom": 0.096, "relaxation_settled": true, "thickest_mixed_layer_angstrom": 0.0, "contact_atoms": 71, "contact_atoms_over_3.6_angstrom_from_the_semiconductors": 55, "structure_from_the_learned_potential": {"lattice_angstrom": [[4.176, 4.176, 0.0], [-8.351, 8.351, 0.0], [-1.834, 3.195, 40.636]], "species": ["Cu", "As", "Cu", "Cu", "As", "As", "Cu", "Cu", "Cu", "Cu", "Cu", "As", "Cu", "Cu", "Cu", "As", "Cu", "As", "Sb", "Sb", "Sb", "Sb", "Ga", "Ga", "Ga", "Ga", "As", "As", "As", "As", "Ga", "Ga", "Ga", "Ga", "Sb", "Sb", "Sb", "Sb", "Ga", "Ga", "Ga", "Ga", "As", "As", "As", "As", "Ga", "Ga", "Ga", "Ga", "Sb", "Sb", "Sb", "Sb", "Ga", "Ga", "Ga", "Ga", "As", "As", "As", "As", "Ga", "Ga", "Ga", "Ga", "Sb", "Sb", "Sb", "Sb", "Ga", "Ga", "Ga", "Ga", "As", "As", "As", "As", "Ga", "Ga", "Ga", "Ga", "Sb", "Sb", "Sb", "Sb", "As", "Cu", "As", "Cu", "Cu", "As", "Cu", "Cu", "Cu", "As", "Cu", "Cu", "Cu", "As", "As", "Cu", "Cu", "As", "As", "As", "Cu", "Cu", "Cu", "Cu", "Cu", "Cu", "As", "As", "As", "Cu", "Cu", "Cu", "Cu", "Cu", "Cu", "As", "As", "As", "Cu", "Cu", "Cu", "Cu", "Cu", "Cu", "As", "As", "As", "Cu", "Cu", "Cu", "Cu", "Cu", "Cu"], "cartesian_positions_angstrom": [[-6.798, 7.996, -14.236], [3.163, 4.155, -14.228], [-0.892, 2.489, -14.298], [-0.72, 5.028, -14.44], [-2.137, 9.598, -14.012], [0.62, 7.001, -14.058], [-3.758, 5.369, -14.066], [1.781, 2.162, -14.041], [-4.276, 8.084, -13.738], [-1.936, 7.174, -13.794], [-4.15, 10.644, -12.995], [0.415, 3.592, -12.534], [0.213, 1.003, -12.42], [-2.063, 3.929, -12.548], [1.831, 5.584, -12.202], [-5.751, 9.134, -12.054], [-6.008, 6.742, -11.985], [-2.181, 6.094, -11.7], [-3.869, 10.417, -10.348], [0.169, 6.286, -10.306], [-0.625, 2.142, -10.239], [-4.317, 6.27, -10.188], [-4.197, 12.524, -8.755], [-4.084, 8.377, -8.657], [-0.043, 4.228, -8.66], [0.018, 8.335, -8.631], [-2.054, 8.352, -7.248], [-6.253, 8.385, -7.359], [2.077, 4.139, -7.322], [-2.09, 4.193, -7.247], [-2.09, 6.272, -5.879], [-6.258, 6.306, -5.922], [-6.268, 10.427, -5.915], [2.088, 6.238, -5.916], [0.0, 6.264, -4.326], [-4.176, 6.264, -4.326], [-4.176, 10.439, -4.326], [0.0, 2.088, -4.326], [-4.176, 4.176, -2.748], [-4.176, 8.351, -2.748], [0.0, 0.0, -2.748], [0.0, 4.176, -2.748], [-2.088, 8.351, -1.374], [-6.264, 8.351, -1.374], [2.088, 4.176, -1.374], [-2.088, 4.176, -1.374], [-2.088, 6.264, 0.0], [-6.264, 6.264, 0.0], [-6.264, 10.439, 0.0], [2.088, 6.264, 0.0], [0.0, 6.264, 1.579], [-4.176, 6.264, 1.579], [-4.176, 10.439, 1.579], [0.0, 2.088, 1.579], [-4.176, 4.176, 3.158], [-4.176, 8.351, 3.158], [0.0, 0.0, 3.158], [0.0, 4.176, 3.158], [-2.088, 8.351, 4.531], [-6.264, 8.351, 4.531], [2.088, 4.176, 4.531], [-2.088, 4.176, 4.531], [-2.081, 6.266, 5.916], [-6.253, 6.262, 5.908], [-6.266, 10.441, 5.904], [2.066, 6.264, 5.904], [-0.018, 2.104, 7.467], [-4.171, 10.417, 7.477], [-4.167, 6.252, 7.506], [-0.002, 6.265, 7.524], [-8.352, 8.354, 9.004], [-0.035, 4.16, 9.092], [-4.157, 8.343, 9.086], [-4.162, 4.181, 9.115], [2.106, 4.128, 10.391], [-6.291, 8.355, 10.405], [-2.075, 8.37, 10.506], [-2.097, 4.169, 10.544], [-6.206, 10.421, 11.786], [2.075, 6.149, 11.793], [-2.14, 10.502, 11.832], [-2.048, 6.304, 11.94], [0.012, 2.205, 13.32], [-4.242, 6.722, 13.444], [0.085, 6.07, 13.51], [-4.188, 10.215, 13.509], [-8.032, 8.412, 14.871], [-0.47, 4.079, 14.939], [-2.834, 3.602, 15.236], [-3.284, 8.435, 15.305], [-5.744, 8.215, 15.438], [-5.44, 5.551, 15.531], [-1.13, 2.07, 16.281], [0.417, 6.032, 16.608], [3.322, 3.795, 16.917], [0.894, 3.642, 16.922], [-6.925, 6.828, 17.284], [-7.2, 9.493, 17.22], [-4.41, 6.959, 17.228], [-1.953, 6.955, 17.119], [-4.683, 9.54, 17.224], [-4.135, 4.336, 17.178], [-1.503, 4.525, 17.355], [-2.774, 3.111, 18.983], [-5.535, 5.788, 19.153], [0.006, 0.188, 19.225], [0.493, 5.028, 18.961], [-3.12, 8.306, 18.993], [2.224, 2.858, 19.017], [-0.345, 2.63, 18.841], [-2.969, 5.724, 19.047], [-5.759, 8.407, 19.102], [1.1, 3.959, 21.053], [-1.783, 6.775, 20.916], [-4.507, 9.502, 20.944], [-1.404, 4.291, 20.76], [-4.342, 6.976, 20.925], [1.304, 1.468, 20.971], [-1.431, 1.6, 20.858], [-4.125, 4.223, 20.805], [-7.033, 7.123, 20.89], [-2.697, 2.992, 22.577], [-5.507, 5.821, 22.779], [0.132, 0.225, 22.839], [-0.234, 5.411, 22.783], [-3.024, 8.209, 22.719], [2.543, 2.71, 22.88], [-0.205, 2.714, 22.826], [-3.003, 5.497, 22.711], [-5.725, 8.357, 22.779], [0.965, 3.984, 24.631], [-1.68, 6.767, 24.373], [-4.474, 9.582, 24.57], [-1.62, 4.124, 24.519], [-4.283, 7.066, 24.627], [1.344, 1.49, 24.77], [-1.258, 1.232, 24.751], [-4.375, 4.507, 24.765], [-6.943, 7.196, 24.663]]}, "structure_relaxed_in_r2scan": {"lattice_angstrom": [[4.176, 4.176, 0.0], [-8.351, 8.351, 0.0], [-1.849, 3.16, 40.64]], "species": ["Cu", "As", "Cu", "Cu", "As", "As", "Cu", "Cu", "Cu", "Cu", "Cu", "As", "Cu", "Cu", "Cu", "As", "Cu", "As", "Sb", "Sb", "Sb", "Sb", "Ga", "Ga", "Ga", "Ga", "As", "As", "As", "As", "Ga", "Ga", "Ga", "Ga", "Sb", "Sb", "Sb", "Sb", "Ga", "Ga", "Ga", "Ga", "As", "As", "As", "As", "Ga", "Ga", "Ga", "Ga", "Sb", "Sb", "Sb", "Sb", "Ga", "Ga", "Ga", "Ga", "As", "As", "As", "As", "Ga", "Ga", "Ga", "Ga", "Sb", "Sb", "Sb", "Sb", "Ga", "Ga", "Ga", "Ga", "As", "As", "As", "As", "Ga", "Ga", "Ga", "Ga", "Sb", "Sb", "Sb", "Sb", "As", "Cu", "As", "Cu", "Cu", "As", "Cu", "Cu", "Cu", "As", "Cu", "Cu", "Cu", "As", "As", "Cu", "Cu", "As", "As", "As", "Cu", "Cu", "Cu", "Cu", "Cu", "Cu", "As", "As", "As", "Cu", "Cu", "Cu", "Cu", "Cu", "Cu", "As", "As", "As", "Cu", "Cu", "Cu", "Cu", "Cu", "Cu", "As", "As", "As", "Cu", "Cu", "Cu", "Cu", "Cu", "Cu"], "cartesian_positions_angstrom": [[-6.8, 7.987, -14.227], [3.164, 4.137, -14.253], [-0.896, 2.498, -14.31], [-0.738, 5.035, -14.416], [-2.116, 9.635, -13.989], [0.633, 6.987, -14.068], [-3.739, 5.387, -14.091], [1.759, 2.169, -14.044], [-4.278, 8.198, -13.852], [-1.916, 7.205, -13.789], [-4.154, 10.698, -12.913], [0.392, 3.576, -12.51], [0.198, 1.002, -12.439], [-2.078, 3.934, -12.532], [1.841, 5.565, -12.236], [-5.76, 9.123, -12.069], [-6.0, 6.726, -11.95], [-2.143, 6.107, -11.7], [-3.844, 10.412, -10.31], [0.232, 6.294, -10.29], [-0.649, 2.1, -10.217], [-4.286, 6.269, -10.186], [-4.218, 12.498, -8.714], [-4.097, 8.367, -8.653], [-0.05, 4.229, -8.662], [0.021, 8.349, -8.622], [-2.06, 8.345, -7.245], [-6.258, 8.374, -7.343], [2.057, 4.125, -7.301], [-2.089, 4.198, -7.239], [-2.089, 6.271, -5.875], [-6.258, 6.294, -5.922], [-6.269, 10.415, -5.906], [2.087, 6.238, -5.917], [0.0, 6.264, -4.326], [-4.176, 6.264, -4.326], [-4.176, 10.439, -4.326], [0.0, 2.088, -4.326], [-4.176, 4.176, -2.748], [-4.176, 8.351, -2.748], [0.0, 0.0, -2.748], [0.0, 4.176, -2.748], [-2.088, 8.351, -1.374], [-6.264, 8.351, -1.374], [2.088, 4.176, -1.374], [-2.088, 4.176, -1.374], [-2.088, 6.264, 0.0], [-6.264, 6.264, 0.0], [-6.264, 10.439, 0.0], [2.088, 6.264, 0.0], [0.0, 6.264, 1.579], [-4.176, 6.264, 1.579], [-4.176, 10.439, 1.579], [0.0, 2.088, 1.579], [-4.176, 4.176, 3.158], [-4.176, 8.351, 3.158], [0.0, 0.0, 3.158], [0.0, 4.176, 3.158], [-2.088, 8.351, 4.531], [-6.264, 8.351, 4.531], [2.088, 4.176, 4.531], [-2.088, 4.176, 4.531], [-2.079, 6.265, 5.921], [-6.254, 6.26, 5.91], [-6.266, 10.439, 5.906], [2.07, 6.263, 5.905], [-0.018, 2.103, 7.466], [-4.173, 10.413, 7.475], [-4.167, 6.252, 7.503], [0.004, 6.258, 7.524], [-8.358, 8.351, 9.001], [-0.027, 4.154, 9.098], [-4.164, 8.339, 9.085], [-4.151, 4.177, 9.11], [2.109, 4.117, 10.394], [-6.305, 8.342, 10.392], [-2.069, 8.37, 10.48], [-2.083, 4.16, 10.538], [-6.224, 10.396, 11.791], [2.08, 6.142, 11.802], [-2.151, 10.484, 11.825], [-2.037, 6.307, 11.911], [0.01, 2.187, 13.329], [-4.225, 6.76, 13.395], [0.086, 6.086, 13.505], [-4.198, 10.145, 13.516], [-8.036, 8.388, 14.88], [-0.484, 4.102, 14.915], [-2.845, 3.62, 15.218], [-3.233, 8.393, 15.322], [-5.75, 8.226, 15.437], [-5.42, 5.59, 15.492], [-1.127, 2.095, 16.29], [0.444, 6.044, 16.632], [3.313, 3.775, 16.912], [0.891, 3.644, 16.895], [-6.931, 6.855, 17.344], [-7.216, 9.512, 17.218], [-4.406, 6.969, 17.224], [-1.939, 6.976, 17.131], [-4.674, 9.543, 17.184], [-4.119, 4.375, 17.162], [-1.473, 4.547, 17.355], [-2.787, 3.111, 18.968], [-5.518, 5.764, 19.169], [-0.003, 0.195, 19.197], [0.561, 4.997, 18.959], [-3.134, 8.309, 19.007], [2.242, 2.805, 19.058], [-0.355, 2.643, 18.814], [-2.968, 5.737, 19.029], [-5.74, 8.402, 19.07], [1.067, 3.967, 21.06], [-1.804, 6.804, 20.894], [-4.529, 9.553, 20.918], [-1.438, 4.296, 20.765], [-4.377, 6.993, 20.941], [1.263, 1.46, 20.97], [-1.44, 1.617, 20.843], [-4.105, 4.224, 20.816], [-7.032, 7.166, 20.881], [-2.71, 3.002, 22.593], [-5.536, 5.836, 22.784], [0.115, 0.211, 22.806], [-0.263, 5.4, 22.751], [-3.035, 8.205, 22.72], [2.532, 2.693, 22.847], [-0.2, 2.705, 22.84], [-3.012, 5.521, 22.712], [-5.71, 8.396, 22.767], [0.958, 3.996, 24.649], [-1.68, 6.774, 24.372], [-4.471, 9.581, 24.592], [-1.634, 4.129, 24.524], [-4.274, 7.05, 24.642], [1.346, 1.507, 24.77], [-1.224, 1.189, 24.735], [-4.356, 4.497, 24.721], [-6.937, 7.226, 24.643]]}}], "notes_on_the_results": {"notes": ["at electron barriers under 0.19 eV the Fermi level is inside r²SCAN's own conduction band, whose electrons may hold the barrier up", "along (001) this ordered alloy is a stack of pure planes, and the search tried only three of each face's four endings, so which parent compound's layer meets the contact, and a surplus of up to a plane, may come from that limit or from only a slight preference"]}, "run_times": ["structure search with the learned potential PET-MAD, 2 runs (139 to 155 atoms): 833 to 1,239 s each on 16 vCPUs (AMD EPYC).", "r²SCAN relaxation in our DFT code, 2 runs (139 to 155 atoms): 214 to 244 s each on 16 vCPUs (AMD EPYC, Intel Xeon).", "r²SCAN single point in our DFT code (155 atoms): 624 s on 60 vCPUs (AMD EPYC).", "r²SCAN single point in our DFT code (139 atoms): 240 s on 16 vCPUs (AMD EPYC)."]}